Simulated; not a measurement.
{"formula": "Cs", "space_group": "Fm-3m", "property": "sound speeds, the Debye temperature, and rough estimates of the thermal conductivity", "method": {"name": "Christoffel's equation for sound, starting from the crystal as relaxed in rVV10", "program": "VASP 6.6.1", "run_in": "rVV10", "by_quantity": ["Debye temperature, longitudinal speed of sound, transverse speed of sound: rVV10, from the elastic constants"], "in_general": "The elastic constants, from strained cells in the ground state's own method, give the speeds and the Debye temperature. Cahill's model gives the conductivity of a glass, and Slack's formula a rough one for the crystal, with no scattering calculated and the anharmonicity guessed from Poisson's ratio. In our test on 51 measured crystals, with r²SCAN's elastic constants, Slack's was typically off by a factor of 2.6, either way. The ground state's own program gives the stresses. Our own scripts fit the elastic constants to them, and apply the published formulas."}, "values": {"longitudinal_sound_speed_of_a_polycrystal_in_km/s": 1.29, "shear_sound_speed_of_a_polycrystal_in_km/s": 0.62, "Debye_mean_of_the_sound_speeds_in_km/s": 0.66, "highest_sound_speed_in_any_direction_in_km/s": 1.48, "lowest_sound_speed_in_any_direction_in_km/s": 0.35, "acoustic_impedance_of_a_polycrystal_in_MRayl": 2.8, "Debye_temperature_from_the_elastic_constants_in_K": 42, "least_lattice_thermal_conductivity_at_300_K_by_Cahill's_model_in_W/(m_K)": 0.06, "lattice_thermal_conductivity_at_300_K_by_Slack's_formula_in_W/(m_K)": null}, "structure": {"cell": {"a": 7.4}, "sites": [["Cs", "4a", 0, 0, 0]], "relaxed_in": "rVV10", "starting_structure": "a calculated one from the Materials Project"}, "notes_on_the_results": {"notes": ["Sound, from the elastic constants by VASP's rVV10: in a polycrystal 1.29 km/s lengthwise and 0.62 in shear, from a bulk modulus of 2.5 GPa, a shear modulus of 0.8 GPa and a density of 2.18 g/cm³. Its acoustic impedance is 2.8 MRayl.", "The three waves' speeds in km/s are 1.14, 0.89 and 0.89 along a. Over all directions they range from 0.35 to 1.48.", "Debye temperature: 42 K, from a mean speed of 0.66 km/s, which is over the single crystal's directions and weights the slowest waves most.", "Cahill's model gives 0.06 W/(m K) at 300 K for the conductivity that its lattice would have as a glass, which is roughly the least that it could have.", "In rVV10 it is a metal, whose electrons carry and scatter heat, so Slack's estimate is left out."]}, "run_times": {"this_calculation": ["The learned potential PET-OMat, finite-difference Hessian to precondition DFT's relaxation, 2 runs (1 atom): 1 s each on 4 vCPUs (AMD EPYC).", "VASP, rVV10 relaxation in a fixed cell for the elastic constants, 2 runs (1 atom, 16×16×16 k-mesh, 1 step): 96 s to 3.4 min each on 16 vCPUs.", "Together these used 79 vCPU-minutes."]}}